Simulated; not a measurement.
{"fragment": "SiH2Cl", "formula": "SiH2Cl", "covered_by": "CO*, 6 in the cell, or 5.7 a nm²", "face": "δ-Ni₂Si(100)", "about": "Part of a network of reactions for the thermal atomic layer deposition of Ni2Si on itself. The slab was cut from the crystal at rev-vdW-DF2's lattice (a = 5.016, b = 3.715, c = 7.040 Å), and is 6.9 Å thick, with its lowest 44% of atoms held and Ni outermost. In rev-vdW-DF2 it had the lowest surface energy, by only 1 to 3%, of 57 endings of 9 low-index faces that aren't polar, each in its smallest cell, at chemical potentials midway between those of the film's equilibria with its two neighbouring solids. In rev-vdW-DF2's tests of this slab with Cl, CO and an adatom, a finer k-mesh than the energies' moved an energy of adsorption by up to 0.007 eV (0.5%), a wider cell (where the site was the same) by 0.009 eV (0.7%), and more held layers by 0.07 eV (5.0%), where the percentages are of those energies' mean size. The film is taken to be this form of the crystal, though it may grow in another, or be amorphous.", "method": "Plane-wave PAW DFT in our DFT code. rev-vdW-DF2 made the structures and vibrations, from starts that learned potentials proposed, and r²SCAN+rVV10, optB88-vdW and RPBE are single points on those structures. optB88-vdW is close kin to rev-vdW-DF2, so their agreement shows little. RPBE has no dispersion, so it binds large fragments too weakly, to the slab and to each other. A star marks what is adsorbed. Energies are electronic, with no zero-point energy unless they say so. PET-MAD ran with D3 dispersion. The slab is Ni48Si24, with its lowest 32 atoms held, in a cell of 1.05 nm² by 22.5 Å, with a dipole correction. Its k-mesh is 2×2 shifted for structures and 3×3 for energies, which are extrapolated from a Gaussian smearing of 0.2 eV. Each energy had a search for lower electronic states. rev-vdW-DF2's also tested for a magnet, and the other methods have spin only where it found one. In a bond or a structure the slab's atoms are marked (s) and the layer's (l), and z is from the slab's highest atom under the layer alone. Atoms count as bonded within 1.22 times the sum of their covalent radii plus 0.1 Å, and hollows of different stacking aren't told apart. Wavenumbers are with the slab held still, so by the reduced mass the stretch of a bond to one of its atoms is too low, by up to about half where that atom is much the lighter. The layer is held still too, so the stretch of a heavy atom's bond to one of its light atoms can be several times too low. The layer's copies are spectators, and whatever the equation names is added to them. Every structure has that same count, which stay whole on the slab but are arranged anew, and its energy is taken against the layer alone, as its own search arranged it, which needn't be the lowest way. What is added can squeeze the spectators into the rest of a small cell, which can cost more than on a wide face at this coverage. Only a metal atom that is added, bare or in a complex, may bond to spectators, and not if one of its ligands is their like. Any other bond to one counts as another species, and so as another step. Whether such a layer would form, or last at a process's temperature, isn't tested here.", "the_layer_alone_in_rev-vdW-DF2": {"copies_by_their_bonds": {"C to 1 Ni": 6}}, "known_errors": ["Against 9 binding energies of H, O and small molecules on Ru, Rh and Ir, derived from measurements, the mean absolute error was 0.33 eV (29% of the mean size) in rev-vdW-DF2, 0.49 (43%) in r²SCAN+rVV10, 0.33 (29%) in optB88-vdW and 0.29 (25%) in RPBE. In rev-vdW-DF2, all of them were too strong. RPBE's error is mostly that of NH₃ and two alkanes, which it binds too weakly or not at all. In rev-vdW-DF2, 7 differences between them of over 0.2 eV (0.61 on average) were 25% off, and 100% had the right sign. So rev-vdW-DF2 missed our pass mark (0.2 eV and 25%, with differences under 50% off and 85% right in sign). Trends between faces are barely tested. No measured case had a halogen, a precursor or a large ligand, or was on Mo or a compound.", "That check is of clean faces. Among spectators only two values were checked, water's binding among O on Ru and CO's barrier to burning among O on Rh (with 0.44 of a layer, against the measured 0.5), and the mean absolute error was 0.18 eV (20% of the mean size) in rev-vdW-DF2, 0.33 (37%) in r²SCAN+rVV10, 0.18 (21%) in optB88-vdW and 0.27 (30%) in RPBE. These are too few for a pass.", "A lower arrangement may exist. A fragment that is no step's reactant has seldom had such a start.", "Of 161 random states and tops on covered faces, a search twice as long from another seed found one lower by over 0.1 eV for 29 (18%), by 1.12 eV at most, and only a higher one for 25. It found one for 1 of the 2 that had none.", "In 14 random cases with no spin in the narrower cells, VASP's r²SCAN+rVV10 gave the saddles' heights over their two ends within 0.008 eV of this program's on average (1.0% of their mean size), and 0.04 eV at worst."], "search": "The learned potential PET-MAD relaxed 64 starts, and then 32 changes to the lowest. Some were set aside, as it bonded to a spectator (11 starts). Another learned potential relaxed the lowest again. DFT relaxed 4 of the proposed structures.", "reaction": "SiH4(g) + HCl(g) → SiH2Cl* + 1.5 H2(g)", "its_energy_eV": {"covered": {"rev-vdW-DF2": -1.98, "r²SCAN+rVV10": -2.23, "optB88-vdW": -1.97, "RPBE": -1.04, "range": "1.19 eV, 66% of their mean size (0.26 eV without RPBE)", "signs": "agree"}, "clean": {"rev-vdW-DF2": -2.7, "r²SCAN+rVV10": -3.06, "optB88-vdW": -2.51, "RPBE": -1.93}}, "rise_from_the_clean_face_eV": {"rev-vdW-DF2": 0.72, "r²SCAN+rVV10": 0.84, "optB88-vdW": 0.54, "RPBE": 0.9, "range": "0.36 eV, 48% of their mean size (0.30 eV without RPBE)", "signs": "agree"}, "in_rev-vdW-DF2": {"bonded": "Si to 2 Ni; H to 1 Ni", "bonded_on_the_clean_face": "Si to 3 Ni and 1 Si; H to 1 Ni (×2)", "bonds_to_the_slab_Å": {"Si1–Ni(s)": [2.27, 2.28], "H3–Ni(s)": [1.6]}, "own_bonds_Å": {"Si1–H2": 1.49, "Si1–H3": 1.69, "Si1–Cl4": 2.08}, "bader_charge_e": 0.11, "bader_charges_e": {"Si1": 1.93, "H2": -0.62, "H3": -0.48, "Cl4": -0.72}, "work_function_eV": {"the_layer_alone": 5.7, "with_it": 5.71}, "wavenumbers_cm-1": "55 81 130 191 288 456 518 643 784 1119 1557 2167", "to_the_nearest_spectators_Å": ["H2–C(l) 2.75", "Cl4–C(l) 3.27", "Cl4–C(l) 3.75"], "structure_Å": "Si1 0.00 0.00 1.51; H2 -0.75 1.04 2.27; H3 -1.08 -1.30 1.57; Cl4 1.45 -0.61 2.86; Ni(s) 0.72 0.47 -0.59; Ni(s) -0.98 -1.35 -0.03; C(l) -1.82 3.40 1.33; C(l) 3.96 -2.03 1.32; C(l) 1.52 -4.19 1.74"}, "run_times": ["a search for a fragment's layers with the learned potential PET-MAD (112 atoms): 4,357 s on 16 vCPUs (AMD EPYC).", "anneals by molecular dynamics, and relaxations with a learned potential, and not DFT (84 atoms): 110 s on one shared H100.", "relaxations with a learned potential, and not DFT, 2 runs (84 to 88 atoms): 2 s each on one shared H100.", "rev-vdW-DF2 relaxation of a slab in our DFT code, 9 runs (84 to 88 atoms): 60 to 366 s each on 16 vCPUs (AMD EPYC, Intel Xeon).", "rev-vdW-DF2 single point on a slab in our DFT code, with a search for lower electronic states, 4 runs (84 to 88 atoms): 34 to 427 s each on 16 vCPUs (AMD EPYC, Intel Xeon).", "a search for a fragment's poses with the learned potential PET-MAD (76 atoms): 160 s on 16 vCPUs (AMD EPYC).", "a search for a fragment's poses among spectators with the learned potential PET-MAD (88 atoms): 453 s on 16 vCPUs (Intel Xeon).", "r²SCAN+rVV10 single point on a slab in our DFT code, with a search for lower electronic states, 2 runs (84 to 88 atoms): 208 to 282 s each on 16 vCPUs (AMD EPYC, Intel Xeon).", "optB88-vdW single point on a slab in our DFT code, with a search for lower electronic states, 2 runs (84 to 88 atoms): 49 to 62 s each on 16 vCPUs (AMD EPYC).", "RPBE single point on a slab in our DFT code, with a search for lower electronic states, 2 runs (84 to 88 atoms): 42 to 45 s each on 16 vCPUs (AMD EPYC).", "rev-vdW-DF2 force constants of an adsorbate by finite differences in our DFT code (88 atoms): 274 s on 16 vCPUs (AMD EPYC)."]}